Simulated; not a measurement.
{"formula": "GaAs", "crystal": "GaAs", "space_group": "F-43m", "property": "how much a point defect lowers the lattice thermal conductivity", "of": {"defect": "a vacancy on Ga's site", "site": "4a (0, 0, 0)", "charge": -3, "unpaired_electrons": 0, "masses_amu": {"Ga": 69.7}, "1e20_per_cm3_as_percent_of_the_atoms": 0.23}, "series": ["Defects on Ga's site in GaAs, at a charge of −3, as scatterers of heat", "A vacancy on Ga's site in GaAs, at each charge, as a scatterer of heat", "A vacancy on Ga's site in different crystals, at a charge of −3, as a scatterer of heat"], "method": {"programs": "VASP 6.6.1 for the forces, phono3py 4.13 for three-phonon scattering and the Boltzmann equation, FourPhonon 1.3 for four-phonon scattering, and our own scripts for the sum over the three lowest branches, isotope scattering (by Tamura's formula), relaxations, force constants and T-matrix", "steps": ["The defect was relaxed in r²SCAN from only 3 starting structures, which ended within 0.01 eV of each other, and the lowest was kept, so a lower structure may have been missed. Its charge and spin were chosen to give a closed shell, and we haven't checked that this charge is the stable one at any Fermi level.", "It was relaxed in r²SCAN in supercells of 64 and 216 sites, and from r²SCAN's structure in HSE06 and in PBEsol in 64, each at that method's own lattice constants, in a uniform background charge. Since one k-point can distort a defect in the small supercell, r²SCAN relaxed it there with 4 symmetric ones, and the force that one alone then leaves was taken out of the other two methods' relaxations. Its distances and stretching constants are given for the large supercell in r²SCAN, and for the small one in the other two.", "In each of those, force constants were calculated for the first neighbours of the vacant site, and for any far-moved or spin-bearing atoms and their neighbours, by moves of ±0.02 Å, with symmetry used for equivalent atoms. In r²SCAN's small supercell that was done for the nearest 16 atoms, out to about the second neighbours, and every method takes the outer ones' part from there. HSE06 and PBEsol take the change from the small supercell to the large one from r²SCAN. Further out, to about 11 Å, the change in the force constants comes from the defect's strain and the pure crystal's third-order constants.", "Each phonon's rate of scattering is the T-matrix's, which holds to all orders for one defect in an endless crystal (after Mingo and others, 2010). It's averaged over the defect's orientations, multiplied by the concentration, and added to the phonon's other rates. A rate that is given for a frequency is a weighted mean over the phonons within about 12% of it, each scaled to it as the fourth power (or within about 20% and as the square, for the pure crystal's). So near a sharp resonance it can be far from the rate at that very frequency. Mass and bonds interfere, so their separate parts don't add up to the whole. A resonance here is a frequency at which one scattering channel's phase shift rises through an odd multiple of π/2, where that channel scatters as strongly as it can. It may be sharp or very broad, and is counted only if the shift goes on by at least 0.1π before it falls back. The shifts are found with the crystal's spectrum smoothed over about 0.2% of its highest frequency, so a resonance that needs a sharper feature of that spectrum, such as a flat band's edge, isn't counted. In 200 tests on coarser grids of frequencies and wavevectors, 96% gave the same result within 3%. In the others the lowest resonance moved by up to 60%, or was found on only one grid.", "The pure crystal was relaxed in each method, at 0 K and with no thermal expansion. HSE06's was relaxed in r²SCAN with the hybrid's change in the forces and stress added, as found in a supercell of 64 atoms.", "Its harmonic force constants come from moving each atom by ±0.02 Å, in r²SCAN in a supercell of 216 atoms. HSE06's and PBEsol's are those, plus the method's own difference from r²SCAN in 64 atoms. Each supercell has one k-point, away from Γ, and a cutoff of 420 eV. The host's Ga has its d shell in the PAW core. The dipoles' long-range part has VASP's Born charges in PBEsol, and the electronic permittivity in r²SCAN from our DFT code. It's multiplied by 1.01 in HSE06 and 0.88 in PBEsol, as fitted to their distant force constants.", "Its third- and fourth-order constants were fitted to the forces in small, randomly shaken supercells, in r²SCAN and in PBEsol. HSE06 has no fit of its own. It takes r²SCAN's, with the third order multiplied by 1.03, the ratio of the two methods' cubic forces in one shaken supercell.", "The conductivity is the lattice's alone, with three-phonon, four-phonon and natural isotope scattering, and is a mean over directions unless one is named. Relaxation times were summed over a mesh of 29,791 wavevectors, except in the three lowest branches, which our own script summed over 6,000 distinct ones that crowd towards Γ. There the three- and four-phonon rates are interpolated, with the three-phonon ones near Γ calculated on meshes two and four times as fine. For longer waves than were calculated, both are taken to fall as the square of the frequency. What the full solution of the Boltzmann equation adds to the relaxation times' result was taken from a mesh of 9,261 wavevectors, and the tunnelling between branches was added."], "known_error": "This method missed our pass mark against measurements at 300 K. For 11 impurities that give few free carriers, r²SCAN's added thermal resistivity is typically off by a factor of 1.6, either way, where the mark was 1.5. The worst three are off by 2.5 to 3, and the conductivity itself typically by 22%. Of 21 pairs of their samples that differ clearly, 15 are in the right order. A twelfth impurity gave no result. It's much worse for dopants that give free carriers. For five in Si, 3C-SiC and GaN, the measured added resistivity is typically four times r²SCAN's, and can be far more, probably because the carriers' own scattering is left out. So these values aren't those of a crystal with that many free carriers. The change in the force constants is cut off beyond the nearest atoms, in every method alike. Against r²SCAN's own forces for a frozen sound wave, on ten dopants, that put the bonds' part of the scattering off by about 10% in the middle of the acoustic band, and by a typical factor of 1.5 (2.7 at worst) at the lowest frequencies tested, either way. Against published calculations of 12 defects, r²SCAN's added resistivity is within 40% for nine. For three shallow dopants it's about two to four times smaller than theirs, which we haven't explained."}, "results": {"r²SCAN": {"mean_conductivity_at_300_K_without_free_carriers_W_per_m_K": {"pure": 43.2, "1e17 per cm³": 43.1, "1e18 per cm³": 42.3, "1e19 per cm³": 36.4, "1e20 per cm³": 19.6, "1e21 per cm³": 7.5}, "defects_per_cm3_that_lower_it_by": {"a tenth": 5.6e+18, "half": 7.8e+19}, "with_1e20_defects_per_cm3": {"fall_at_300_K_percent": 55, "added_thermal_resistivity_at_300_K_m_K_per_kW": 28, "other_conductivities_W_per_m_K": {"at 200 K": {"pure": 70.5, "with_defects": 26.2}, "at 400 K": {"pure": 30.7, "with_defects": 16.0}, "at 600 K": {"pure": 19.0, "with_defects": 11.7}, "with boundaries that limit free paths to 20 nm, at 300 K": {"pure": 7.19, "with_defects": 4.77}, "with boundaries that limit free paths to 100 nm, at 300 K": {"pure": 16.6, "with_defects": 8.16}, "with boundaries that limit free paths to 1000 nm, at 300 K": {"pure": 31.2, "with_defects": 12.8}}, "below_which_half_of_the_heat_is_carried_by_relaxation_times_at_300_K": {"frequency_THz": {"pure": 1.8}, "free_path_nm": {"pure": 190}}, "mean_scattering_rates_of_phonons_at_300_K_per_ns": {"0.5 THz": {"by_the_defects": 0.13, "in_the_pure_crystal": 2.2}, "1 THz": {"by_the_defects": 2.6, "in_the_pure_crystal": 4.8}, "1.5 THz": {"by_the_defects": 21, "in_the_pure_crystal": 9.0}, "2 THz": {"by_the_defects": 61, "in_the_pure_crystal": 30}, "3 THz": {"by_the_defects": 82, "in_the_pure_crystal": 49}, "4 THz": {"by_the_defects": 160, "in_the_pure_crystal": 85}}}, "lowest_resonance": "none up to 4.7 THz, below which over 90% of the pure crystal's heat is carried", "the_neighbours_of_the_empty_site": [{"to": "4 As", "distance_Å": 2.18}], "Ga's_neighbours_in_the_pure_crystal": [{"to": "4 As", "distance_Å": 2.46, "stretching_constant_eV_per_Å2": 5.9}]}, "HSE06": {"mean_conductivity_at_300_K_without_free_carriers_W_per_m_K": {"pure": 46.9, "1e17 per cm³": 46.8, "1e18 per cm³": 45.8, "1e19 per cm³": 38.7, "1e20 per cm³": 20.4, "1e21 per cm³": 7.75}, "defects_per_cm3_that_lower_it_by": {"a tenth": 4.9e+18, "half": 6.9e+19}, "with_1e20_defects_per_cm3": {"fall_at_300_K_percent": 57, "added_thermal_resistivity_at_300_K_m_K_per_kW": 28, "other_conductivities_W_per_m_K": {"at 200 K": {"pure": 76.5, "with_defects": 27.2}, "at 400 K": {"pure": 33.4, "with_defects": 16.6}, "at 600 K": {"pure": 20.8, "with_defects": 12.3}, "with boundaries that limit free paths to 20 nm, at 300 K": {"pure": 7.42, "with_defects": 4.84}, "with boundaries that limit free paths to 100 nm, at 300 K": {"pure": 17.3, "with_defects": 8.22}, "with boundaries that limit free paths to 1000 nm, at 300 K": {"pure": 33.3, "with_defects": 12.9}}, "below_which_half_of_the_heat_is_carried_by_relaxation_times_at_300_K": {"frequency_THz": {"pure": 1.8}, "free_path_nm": {"pure": 220}}, "mean_scattering_rates_of_phonons_at_300_K_per_ns": {"0.5 THz": {"by_the_defects": 0.13, "in_the_pure_crystal": 1.9}, "1 THz": {"by_the_defects": 2.6, "in_the_pure_crystal": 4.4}, "1.5 THz": {"by_the_defects": 21, "in_the_pure_crystal": 7.9}, "2 THz": {"by_the_defects": 67, "in_the_pure_crystal": 27}, "3 THz": {"by_the_defects": 84, "in_the_pure_crystal": 50}, "4 THz": {"by_the_defects": 170, "in_the_pure_crystal": 70}}}, "lowest_resonance": {"frequency_THz": 3.8}, "the_neighbours_of_the_empty_site": [{"to": "4 As", "distance_Å": 2.19}], "Ga's_neighbours_in_the_pure_crystal": [{"to": "4 As", "distance_Å": 2.45, "stretching_constant_eV_per_Å2": 6.1}]}, "PBEsol": {"mean_conductivity_at_300_K_without_free_carriers_W_per_m_K": {"pure": 36.9, "1e17 per cm³": 36.8, "1e18 per cm³": 36.0, "1e19 per cm³": 30.5, "1e20 per cm³": 16.7, "1e21 per cm³": 6.62}, "defects_per_cm3_that_lower_it_by": {"a tenth": 4.9e+18, "half": 7.5e+19}, "with_1e20_defects_per_cm3": {"fall_at_300_K_percent": 55, "added_thermal_resistivity_at_300_K_m_K_per_kW": 33, "other_conductivities_W_per_m_K": {"at 200 K": {"pure": 61.0, "with_defects": 22.6}, "at 400 K": {"pure": 26.2, "with_defects": 13.5}, "at 600 K": {"pure": 16.1, "with_defects": 9.8}, "with boundaries that limit free paths to 20 nm, at 300 K": {"pure": 6.14, "with_defects": 4.07}, "with boundaries that limit free paths to 100 nm, at 300 K": {"pure": 13.6, "with_defects": 6.67}, "with boundaries that limit free paths to 1000 nm, at 300 K": {"pure": 25.8, "with_defects": 10.4}}, "below_which_half_of_the_heat_is_carried_by_relaxation_times_at_300_K": {"frequency_THz": {"pure": 1.6}, "free_path_nm": {"pure": 250}}, "mean_scattering_rates_of_phonons_at_300_K_per_ns": {"0.5 THz": {"by_the_defects": 0.2, "in_the_pure_crystal": 1.9}, "1 THz": {"by_the_defects": 4.4, "in_the_pure_crystal": 5.0}, "1.5 THz": {"by_the_defects": 41, "in_the_pure_crystal": 11}, "2 THz": {"by_the_defects": 65, "in_the_pure_crystal": 44}, "3 THz": {"by_the_defects": 78, "in_the_pure_crystal": 70}, "4 THz": {"by_the_defects": 140, "in_the_pure_crystal": 130}}}, "lowest_resonance": "none up to 4.3 THz, below which over 90% of the pure crystal's heat is carried", "the_neighbours_of_the_empty_site": [{"to": "4 As", "distance_Å": 2.13}], "Ga's_neighbours_in_the_pure_crystal": [{"to": "4 As", "distance_Å": 2.46, "stretching_constant_eV_per_Å2": 5.9}]}}, "agreement": "At 300 K, 1e20 of these defects per cm³ lower the mean conductivity by 55% in r²SCAN, 57% in HSE06 and 55% in PBEsol. So the methods agree closely on the added resistivity, whose largest value is 1.18 times the smallest. The lowest resonance is at 3.8 THz in HSE06, but r²SCAN and PBEsol have none in the range that was searched.", "structure": {"host": {"cell_in_Å": {"r²SCAN": {"a": 5.672}, "HSE06": {"a": 5.667}, "PBEsol": {"a": 5.683}}, "sites_in_r²SCAN": [["Ga", "4a", 0.0, 0.0, 0.0], ["As", "4c", 0.25, 0.25, 0.25]], "starting_structure": "a measured one from the Crystallography Open Database"}, "nearby_atoms_in_r²SCAN_in_Å_from_the_empty_site_with_x_along_a_and_y_in_the_plane_of_a_and_b": [["As", 1.26, 1.26, 1.26], ["As", -1.26, -1.26, 1.26], ["As", -1.26, 1.26, -1.26], ["As", 1.26, -1.26, -1.26], ["Ga", 2.76, 2.76, 0.09], ["Ga", -2.76, -2.76, 0.09], ["Ga", -2.76, 0.09, -2.76], ["Ga", -0.09, 2.76, -2.76], ["Ga", 2.76, 0.09, 2.76], ["Ga", -0.09, -2.76, 2.76], ["Ga", 2.76, -2.76, -0.09], ["Ga", 0.09, -2.76, -2.76], ["Ga", 2.76, -0.09, -2.76], ["Ga", -2.76, 2.76, -0.09], ["Ga", -2.76, -0.09, 2.76], ["Ga", 0.09, 2.76, 2.76]]}, "notes": {"on all the methods": ["These values are for this defect alone, spread at random, with no clusters or precipitates. The higher concentrations may be far more than the crystal can dissolve.", "A charged defect comes with free carriers or with other defects that balance its charge, and their own scattering is left out, as is any heat that carriers conduct. For a shallow dopant, the free carriers can scatter more than the dopant does.", "The charge's pull on the ions is included only within the supercell. In 16 tests in r²SCAN, carrying it on to 11 Å by Coulomb's law typically raised the added resistivity by about 10% (from −4 to +21%), so it's probably a little low here, unless other charges screen that pull. The rates at the lowest frequencies typically rose by half, and at most nearly threefold, while some others fell. In 56 more tests it moved the lowest resonance by over 10% in about a tenth, and at most by a factor of two.", "Spin–orbit coupling is left out.", "In r²SCAN, the added resistivity at 1e20 per cm³ changes by 1.2% without the finest mesh of wavevectors, by relaxation times, and by 18% if the second neighbours' own force constants come from the strain alone. So the change in the bonds reaches far, and some of it probably lies beyond the atoms that were moved.", "In the small supercell, one k-point leaves a force of up to 0.18 eV/Å in r²SCAN on the structure that was relaxed with several. So the defect feels its periodic images strongly there, and the other methods' differences from r²SCAN are less sure.", "The pure crystal's own force constants and scattering rates were calculated once beforehand, in 113 core-hours, which the runs below leave out.", "VASP prints its BRMIX warning once in a charged cell's first, rough run, since that starts from neutral atoms' density. That one is harmless."], "on r²SCAN": ["Left free, it lost some of the symmetry of r²SCAN's structure in the small supercell, but gained only 2 meV by that. The single k-point lacks that symmetry too and is the likely cause, so it was relaxed again with the symmetry held, and that is the structure used."], "on PBEsol": ["Left free, it lost some of the symmetry of r²SCAN's structure in the small supercell, but gained only 1 meV by that. The single k-point lacks that symmetry too and is the likely cause, so it was relaxed again with the symmetry held, and that is the structure used."]}, "run_times": ["r²SCAN relaxation in VASP, 5 runs (63 to 215 atoms): 379 to 1,081 s each on 32 vCPUs (AMD EPYC, Intel Xeon).", "r²SCAN relaxation in VASP (63 atoms): 55 s on 16 vCPUs (AMD EPYC).", "r²SCAN force constants in VASP (63 atoms): 653 s on 16 vCPUs (AMD EPYC).", "the change in the force constants, and the supercell's stability, 4 runs: 2 to 3 s each on 4 vCPUs (AMD EPYC, Intel Xeon).", "r²SCAN force constants in VASP (215 atoms): 1,603 s on 32 vCPUs (AMD EPYC).", "the T-matrix, and the Boltzmann equation in phono3py, 3 runs: 239 to 409 s each on 16 vCPUs (AMD EPYC).", "the scattering's phase shifts, for any resonances, 3 runs: 67 to 87 s each on 16 vCPUs (AMD EPYC, Intel Xeon).", "HSE06 relaxation in VASP (63 atoms): 242 s on 16 vCPUs (AMD EPYC).", "HSE06 force constants in VASP (63 atoms): 784 s on 16 vCPUs (AMD EPYC).", "PBEsol relaxation in VASP, 2 runs (63 atoms): 79 to 101 s each on 16 vCPUs (AMD EPYC).", "PBEsol force constants in VASP (63 atoms): 82 s on 16 vCPUs (Intel Xeon)."]}